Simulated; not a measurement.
{"formula": "RhSbS", "space_group": "Pca2_1", "property": "phonon spectrum", "method": {"name": "harmonic phonons by finite displacements in r²SCAN", "program": "The DFT code for the forces and phonopy 4.13 for the interpolation, with our own scripts for the force constants and sums", "known_error": "In our tests of r²SCAN on insulators without moments, the highest optical frequency at Γ, without any longitudinal shift, was typically 1.3% from the measured one (91 crystals) and the entropy at 298 K 1.2% (62), with nine in ten within about 6 and 4%, but one soft polar mode was 30% too low."}, "notes": ["The force constants are from frozen waves at 8 distinct wavevectors, on a superlattice that is at least 12 Å across.", "The LO–TO splitting is from Born charges and ε∞ found by perturbation theory with r²SCAN.", "The sums over the modes are given whether or not the crystal survives to each temperature, and leave out anharmonicity and thermal expansion.", "An instability between the calculated wavevectors could be missed, as could a weak one to a uniform strain.", "The Debye temperature is that of a Debye spectrum with the same mean frequency, and can lie far from the usual one, which rests on the sound waves.", "The dispersion's lines are in the reciprocal axes of the conventional cell, and run from Γ up to the wave that doubles the primitive cell. A point with * is interpolated, which is least sure for the lowest branches, and can make a real mode imaginary. At ζ = 0 the longitudinal modes have their shift for that direction.", "Wavevectors q are in the reciprocal axes of the conventional cell.", "The values leave out spin–orbit coupling."], "caution": "The crystal's structure or ground state is in some doubt; see the notes after the results.", "structure": {"cell": {"a": 6.078, "b": 6.065, "c": 6.073}, "sites": [["Rh", "4a", 0.0073, 0.2353, 0], ["Sb", "4a", 0.1169, 0.6349, 0.1149], ["S", "4a", 0.1198, 0.1276, 0.3791]], "relaxed_in": "r²SCAN", "starting_structure": "a calculated one from the Alexandria database"}, "values": {"has_imaginary_modes": false, "highest_frequency_cm-1": 354, "optical_frequencies_at_gamma_cm-1": [113, 114, 115, 118, 128, 134, 163, 171, 180, 187, 189, 191, 196, 200, 203, 209, 211, 214, 231, 236, 238, 273, 274, 285, 286, 294, 296, 299, 308, 339, 352, 352, 353], "frequencies_at_zone_boundary_cm-1": {"q = (0, 1/2, 0)": [70, 72, 82, 91, 125, 129, 132, 139, 144, 151, 158, 163, 180, 180, 187, 189, 200, 210, 214, 215, 226, 233, 237, 245, 269, 273, 291, 291, 292, 295, 297, 305, 338, 350, 351, 352], "q = (1/2, 0, 0)": [75, 75, 81, 81, 127, 127, 138, 138, 146, 146, 153, 153, 179, 179, 191, 191, 208, 208, 220, 220, 230, 230, 239, 239, 277, 277, 278, 278, 293, 293, 302, 302, 345, 345, 351, 351], "q = (0, 0, 1/2)": [76, 76, 78, 78, 132, 132, 136, 136, 141, 141, 151, 151, 190, 190, 190, 190, 208, 208, 212, 212, 235, 235, 237, 237, 277, 277, 281, 281, 288, 288, 305, 305, 344, 344, 352, 352], "q = (1/2, 1/2, 0)": [93, 93, 111, 111, 125, 125, 134, 134, 142, 142, 147, 147, 177, 177, 193, 193, 201, 201, 221, 221, 230, 230, 237, 237, 281, 281, 290, 290, 292, 292, 303, 303, 347, 347, 353, 353], "q = (0, 1/2, 1/2)": [99, 99, 108, 108, 125, 125, 127, 127, 145, 145, 146, 146, 184, 184, 193, 193, 205, 205, 214, 214, 234, 234, 234, 234, 279, 279, 286, 286, 295, 295, 304, 304, 347, 347, 353, 353], "q = (1/2, 0, 1/2)": [106, 106, 106, 106, 120, 120, 120, 120, 145, 145, 145, 145, 193, 193, 193, 193, 208, 208, 208, 208, 236, 236, 236, 236, 282, 282, 282, 282, 299, 299, 299, 299, 348, 348, 348, 348], "q = (1/2, 1/2, 1/2)": [116, 116, 116, 116, 122, 122, 122, 122, 138, 138, 138, 138, 195, 195, 195, 195, 205, 205, 205, 205, 230, 230, 230, 230, 289, 289, 289, 289, 304, 304, 304, 304, 353, 353, 353, 353]}, "dispersion_cm-1": {"(ζ, 0, 0)": {"ζ = 0": [0, 0, 0, 113, 114, 115, 119, 128, 134, 163, 171, 182, 187, 189, 191, 196, 200, 209, 211, 214, 218, 236, 238, 238, 273, 274, 285, 286, 294, 296, 299, 308, 339, 352, 352, 353], "ζ = 1/4*": [40, 41, 77, 104, 108, 124, 127, 131, 138, 155, 165, 171, 179, 187, 191, 195, 207, 208, 213, 219, 224, 232, 238, 239, 274, 276, 282, 283, 294, 296, 297, 307, 341, 349, 352, 353], "ζ = 1/2": [75, 75, 81, 81, 127, 127, 138, 138, 146, 146, 153, 153, 179, 179, 191, 191, 208, 208, 220, 220, 230, 230, 239, 239, 277, 277, 278, 278, 293, 293, 302, 302, 345, 345, 351, 351]}, "(0, ζ, 0)": {"ζ = 0": [0, 0, 0, 114, 115, 115, 118, 128, 134, 163, 172, 181, 187, 189, 193, 196, 200, 203, 209, 211, 214, 231, 236, 253, 273, 276, 285, 286, 294, 296, 299, 309, 339, 352, 352, 353], "ζ = 1/4*": [41, 41, 78, 106, 110, 120, 129, 131, 133, 157, 165, 173, 185, 187, 190, 194, 200, 207, 210, 215, 220, 232, 236, 250, 271, 275, 287, 288, 293, 296, 297, 308, 339, 351, 352, 352], "ζ = 1/2": [70, 72, 82, 91, 125, 129, 132, 139, 144, 151, 158, 163, 180, 180, 187, 189, 200, 210, 214, 215, 226, 233, 237, 245, 269, 273, 291, 291, 292, 295, 297, 305, 338, 350, 351, 352]}, "(0, 0, ζ)": {"ζ = 0": [0, 0, 0, 113, 115, 117, 118, 128, 134, 163, 171, 181, 187, 189, 191, 197, 203, 206, 211, 214, 228, 231, 236, 238, 274, 274, 285, 287, 294, 296, 299, 308, 339, 352, 352, 353], "ζ = 1/4*": [40, 41, 77, 106, 107, 123, 124, 129, 141, 155, 162, 169, 189, 189, 190, 194, 205, 208, 212, 214, 232, 233, 236, 238, 274, 275, 282, 286, 290, 295, 299, 308, 340, 349, 352, 352], "ζ = 1/2": [76, 76, 78, 78, 132, 132, 136, 136, 141, 141, 151, 151, 190, 190, 190, 190, 208, 208, 212, 212, 235, 235, 237, 237, 277, 277, 281, 281, 288, 288, 305, 305, 344, 344, 352, 352]}}, "density_of_states": {"bin_width_cm-1": 20, "percent_of_modes": [0, 0, 1, 2, 4, 7, 11, 8, 2, 11, 11, 10, 1, 4, 14, 5, 0, 11]}, "mean_frequency_cm-1": 214, "mean_frequency_by_element_cm-1": {"Rh": 187, "Sb": 163, "S": 292}, "debye_temperature_of_the_mean_frequency_K": 411, "widest_gap_cm-1": 29, "branch_groups": [{"branches": 24, "range_cm-1": [0, 253], "kinetic_energy_percent": {"Sb": 48, "Rh": 46}}, {"branches": 8, "range_cm-1": [269, 309], "kinetic_energy_percent": {"S": 87, "Rh": 11}}, {"branches": 4, "range_cm-1": [338, 354], "kinetic_energy_percent": {"S": 90}}], "zero_point_energy_meV_per_atom": 39.8, "vibrational_free_energy_meV_per_atom": {"50 K": 40, "100 K": 37, "200 K": 24, "298 K": 0, "600 K": -115, "1000 K": -325}, "vibrational_entropy_J_per_K_mol_atoms": {"50 K": 1.6, "100 K": 7.3, "200 K": 18.9, "298 K": 27.5, "600 K": 44.0, "1000 K": 56.5}, "isochoric_heat_capacity_J_per_K_mol_atoms": {"50 K": 4.3, "100 K": 12.5, "200 K": 20.2, "298 K": 22.6, "600 K": 24.3, "1000 K": 24.7}, "isochoric_specific_heat_at_298_K_J_per_g_K": 0.264, "mean_on_site_force_constant_N_per_m": {"Rh": 232, "Sb": 216, "S": 168}, "rms_displacement_along_one_axis_at_298_K_Å": {"Rh": 0.058, "Sb": 0.061, "S": 0.066}, "rms_displacement_along_one_axis_at_0_K_Å": {"Rh": 0.032, "Sb": 0.031, "S": 0.044}, "rms_displacement_by_axis_at_298_K_Å": {"Rh": {"a": 0.058, "b": 0.057, "c": 0.059}, "Sb": {"a": 0.061, "b": 0.062, "c": 0.061}, "S": {"a": 0.066, "b": 0.065, "c": 0.067}}}, "ground_state": {"method": "r²SCAN", "program": "dft", "energy_above_hull_meV_per_atom": 0, "magnetic_order": "none"}, "notes_on_the_results": {"notes": ["The optical frequencies at Γ are without the shift of the longitudinal modes, which takes none above the highest.", "The zone's boundary is listed only where a wave doubles the cell. The softest mode there has 62% of its kinetic energy on Sb and 32% on Rh, and moves the atoms mostly along c. Sb moves furthest.", "The remaining notes are on the crystal's structure and ground state.", "Without spin–orbit coupling, a narrow gap in r²SCAN of a compound of Sb, Te, Hg or Tl can be too wide as well as too narrow."]}, "run_times": {"this_property": ["r²SCAN single point (12 atoms, 128 k-points): 33 s on 4 vCPUs (Intel Xeon).", "r²SCAN single point, 81 runs: from 7 s (12 atoms, 128 k-points) to 66 s (24 atoms, 64 k-points) on 16 vCPUs, summing to 36 min.", "r²SCAN DFPT permittivity and Born charges with their ground state (12 atoms, 96 k-points, further k-points of its own for the field's response): 70 s on 16 vCPUs (Intel Xeon).", "phonopy, phonon spectrum and thermal properties from given force constants (12 atoms): 4 s on 4 vCPUs (AMD EPYC).", "phonopy, phonon density of states from given force constants (12 atoms): 2 s on 4 vCPUs (AMD EPYC).", "phonopy, phonon dispersion from given force constants (12 atoms): 2 s on 4 vCPUs (AMD EPYC).", "Together these used 10 vCPU-hours."]}}